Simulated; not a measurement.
{"formula": "SmTbBr3", "space_group": "C2/m", "property": "effective masses", "method": {"name": "r²SCAN+rVV10 without spin–orbit coupling or phonons, as the bare bands' conductivity masses, averaged over each edge's carriers at 300 K", "program": "Our DFT code and BoltzTraP2 26.3.1", "known_error": "We have no test with 4f electrons in the core, and in our tests against HSE06 with spin–orbit coupling, r²SCAN's mean masses were 8% off for the electrons of 12 semiconductors and 13% off for the holes of nine, which were mostly too light."}, "notes": ["A carrier's mass is the harmonic mean over directions.", "The distance to the next band is the least at one k-point, among the states within 0.1 eV of the edge.", "Real 4f levels, which are left out, can lie within the gap, and then take the place of a band edge.", "Coordinates of k are in the reciprocal axes of the conventional cell.", "The remaining notes are on the crystal's structure and ground state.", "Sm and Tb are calculated as trivalent, with their 4f electrons held in the core, so those moments and levels are left out. Their PAW files are pslibrary's, regenerated with an added f projector that was set by agreement with VASP.", "Sm's empty 4f level may really lie below the conduction band, and narrow the gap. Sm is really divalent in salts such as its diiodide, but is held trivalent here. This crystal's salt-forming anions can't take three electrons from each Sm, so it may really hold Sm²⁺, with another gap, volume and energy, or lie above a mixture that does."], "caution": "Some of these results are doubtful; see the notes after them.", "values": {"electron_mass_mₑ": 1.7, "electron_masses_by_direction_mₑ": {"along b": 0.9, "along c": 1.5, "normal to the bc plane": 33}, "electron_density_of_states_mass_mₑ": 4.7, "effective_density_of_conduction_states_at_300_K_per_cm3": 2.6e+20, "conduction_bottom_at": "near k = (1, 0.42, 0)", "distance_to_the_next_conduction_band_eV": 0.03, "hole_mass_mₑ": 2.8, "hole_masses_by_direction_mₑ": {"along b": 1.5, "at 2° from a": 2.7, "at 2° from the normal to the ab plane": 41}, "hole_density_of_states_mass_mₑ": 5.5, "effective_density_of_valence_states_at_300_K_per_cm3": 3.3e+20, "valence_top_at": "near k = (0.02, 0.32, −0.49)", "distance_to_the_next_valence_band_eV": 0.16}, "structure": {"cell": {"a": 16.19, "b": 3.948, "c": 10.758, "beta": 118.74}, "sites": [["Sm", "4i", 0.1362, 0, 0.2887], ["Tb", "4i", 0.4164, 0, 0.0488], ["Br", "4i", 0.0502, 0, 0.7346], ["Br", "4i", 0.228, 0, 0.1165], ["Br", "4i", 0.3442, 0, 0.4872]], "relaxed_in": "r²SCAN+rVV10", "starting_structure": "a calculated one from the Alexandria database"}, "ground_state": {"method": "r²SCAN+rVV10", "program": "our DFT code", "energy_above_hull_meV_per_atom": 0, "magnetic_order_without_4f_moments": "none"}, "notes_on_the_results": {"notes": ["HSE06 puts the valence top near k = (0.05, 0.3, −0.26), so the holes' masses may differ from these.", "The remaining notes are on the crystal's structure and ground state.", "The crystal's strongest bonds, judged by their lengths, formed layers before its relaxation, and now form a three-dimensional network."]}, "run_times": {"this_property": ["Our DFT code, r²SCAN+rVV10 single point with band energies, 6 runs (10 atoms, 81 k-points): from 9 s (bands at 20 k-points) to 42 s (bands at 320 k-points) on 16 vCPUs (Intel Xeon), summing to 1.9 min.", "Our DFT code, r²SCAN+rVV10 single point with band energies (10 atoms, 81 k-points, bands at 2 k-points): 15 s on 4 vCPUs (Intel Xeon).", "BoltzTraP2, band interpolation and Boltzmann transport (10 atoms, 5 bands, 602 irreducible k-points): 27 s on 4 vCPUs (Intel Xeon).", "Together these used 32 vCPU-minutes."]}}